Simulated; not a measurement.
{"subject": "Diffusion of one Ni adatom on Ta(110) under 1.5% of biaxial tension", "series": ["Adatoms on Ta(110) under 1.5% of biaxial tension, in which the adatom changes", "Ni adatoms on Ta(110), under strain, in which the biaxial strain changes"], "substrate": "The cell has Ta₆₄ and one adatom, in 11.58 × 11.58 Å at 109°, and is 22.5 Å high. It was cut from the bcc crystal (a = 3.294 Å in r²SCAN+rVV10), with close-packed rows along x, and its lowest 32 atoms are held. The clean slab was relaxed in each semilocal method, also from one random shake, which found nothing lower by over 0.02 eV. No other reconstruction was tried, whatever the real face does.", "method": {"r²SCAN+rVV10": "Plane-wave PAW in the DFT code, with a cutoff of 510 eV (the middle of a smooth one), 3 × 3 k-points centred on Γ, Gaussian smearing of 0.15 eV extrapolated to zero, and a dipole correction. Sites and saddles were run without spin, unless a test of each found a lower magnetic state. Each site and saddle is converged to 0.03 eV/Å on DFT's own forces, and each saddle's DFT curvature along its path is negative or nearly zero, unless a doubt says otherwise. Forces had an SCF tolerance of 1e-6 eV an atom, which is looser than the default. Each energy had the default, and the program's search for lower electronic states.", "PBEsol": "Converged in the same way at its own lattice constant (-0.4%), with a cutoff of 420 eV. Its points began at r²SCAN+rVV10's, and it had no search of its own for other sites or paths.", "RPBE": "Converged in the same way at its own lattice constant (+1.4%), with a cutoff of 420 eV. Its points began at r²SCAN+rVV10's, and it had no search of its own for other sites or paths.", "search": "The learned potential PET-OMat-S v1.0.0 and then PET-OMAD-S v1.0.0, corrected to this case's 9 r²SCAN+rVV10 points, proposed the structures. From 6 unlike places it found 1 site and traced 2 paths between sites, and 1 exchange with one surface atom, of which DFT followed the lowest if it came within about 0.6 eV of the hops. Every energy here is DFT's, but which sites a saddle joins, and the stability of each point in other directions, rest on that corrected potential. An exchange that DFT didn't follow can still end far below the adatom's lowest site.", "left_out": "The energies have no zero-point or thermal part, and no spin–orbit coupling. The cell is neutral, and the surface has no defects but those named."}, "known_errors": ["No measurement on a strained, capped, alloyed or partly covered metal was compared. Against 87 measured barriers on flat faces, mostly of metals, r²SCAN+rVV10's median error is 26% (0.08 eV), more often too high than too low, which misses our mark of 20%. Between cases that share an adatom or a substrate and differ by over 0.1 eV, it has the right order in 169 of 186 pairs, with a mean error of 47% of the mean difference. The measurements have errors too, and those of different laboratories sometimes differ severalfold. On the 67 that all three have, the median errors are 25% in r²SCAN+rVV10, 26% in PBEsol and 19% in RPBE.", "Against 26 measured adsorption energies of metal atoms, nearly all on metals, r²SCAN+rVV10's median error is 26% (0.53 eV; always guessing the measured median gives 15%), and it binds too strongly in 21. That misses our mark of 10%.", "A harder search from other starts, begun on another potential, was made for 24 random cases of this sort. It changed none of 31 barriers by over 0.03 eV, and 2 more had a value in only one of the searches. Rearranged structures are only met by chance, and it met one over 0.1 eV below the usual search's lowest in 1 of those cases. In one its lowest site was 1.6 eV (20%) higher.", "In 15 random cases on flat metals, two more layers with a finer k-mesh and more vacuum changed barriers by a mean of 0.01 eV (2% of their mean size) and at most 0.03 eV, and adsorption energies by a mean of 0.04 eV (1% or less of their mean size) and at most 0.14 eV. In 1 case the larger cell gave no barrier. In one more the two cells' lowest sites were unlike structures, 2.8 eV apart.", "In 11 random cases on flat metals, a wider cell changed barriers by a mean of 0.01 eV (3% of their mean size) and at most 0.07 eV, and adsorption energies by a mean of 0.04 eV (1% of their mean size) and at most 0.11 eV. In one more the two cells' lowest sites were unlike structures, 1.1 eV apart."], "meanings": "An adsorption energy is from the clean slab and the free atom, and is negative where the atom binds. A barrier for hopping is the highest saddle on the lowest route that was found from the adatom's lowest site to a copy of it, less that site's energy. A structure counts as rearranged, and not as a site, if an atom of the slab has left its place, or if the adatom lies over 2 Å below where it would touch the slab from above (by covalent radii).", "energies_eV": {"barrier for hopping, in the easiest direction": {"r²SCAN+rVV10": 0.515, "PBEsol": 0.531, "RPBE": 0.479}, "adsorption energy": {"r²SCAN+rVV10": -4.954, "PBEsol": -5.602, "RPBE": -4.544}}, "agreement_between_methods": ["The barrier for hopping spans 0.052 eV among these 3 methods, or 10% of their mean size.", "The adsorption energy spans 1.058 eV among these 3 methods, or 21% of their mean size.", "They agree on the sign of each energy that more than one of them gives."], "rates_per_second": {"about": "At 25, 100, 250 and 400 °C, for crossing one copy of that saddle from the site that its barrier counts from, by transition-state theory with no tunnelling or recrossing. Every method takes r²SCAN+rVV10's prefactors, which treat the adatom alone, on a held slab, as a quantum harmonic oscillator. The prefactors haven't been checked against measurements, and an error of 0.1 eV in a barrier changes a rate 49-fold at 25 °C and 5.6-fold at 400 °C.", "hopping, in the easiest direction": {"prefactor": "1.7e12, 1.7e12, 1.7e12, 1.7e12 (from vibrations of 1.7, 4.5 and 6.6 THz at the site, and 4.3 and 6.9 THz across the saddle)", "r²SCAN+rVV10": "3.3e3, 1.9e5, 1.8e7, 2.3e8", "PBEsol": "1.8e3, 1.1e5, 1.3e7, 1.8e8", "RPBE": "1.3e4, 5.7e5, 4.1e7, 4.3e8", "fastest_over_slowest": "7.6, 5, 3.2, 2.5"}}, "routes_in_r²SCAN+rVV10": {"barrier for hopping, in the easiest direction": "Routes of this height span the whole plane. On the corrected potential one of them has 1 move, of 2.9 Å, and advances by (1.0, -2.7) Å."}, "sites_and_saddles_in_r²SCAN+rVV10": {"lowest site": {"place": "a long bridge (the lattice's own site)", "nearest_neighbours_A": "2 Ta at 2.43, 2 Ta at 2.81", "height_over_the_clean_slab's_outermost_atom_A": 1.7, "most_displaced_atom_of_the_slab": "Ta, by 0.10 Å", "adatom's_Bader_charge_e": -0.68, "adatom's_Hirshfeld_moment_muB": 0.0, "change_in_the_work_function_eV": -0.16, "atoms_around_the_adatom_A": "Ni 0.00 0.00 0.00; Ta 1.00 1.41 -1.70; Ta -1.00 -1.41 -1.70; Ta -1.87 1.32 -1.64; Ta 1.87 -1.32 -1.64; Ta 0.00 0.00 -3.90"}, "saddle of the hop": {"energy_over_the_lowest_site_eV": 0.515, "place": "a short bridge", "nearest_neighbours_A": "2 Ta at 2.37", "height_over_the_clean_slab's_outermost_atom_A": 1.79, "most_displaced_atom_of_the_slab": "Ta, by 0.13 Å", "adatom's_Bader_charge_e": -0.63, "adatom's_Hirshfeld_moment_muB": 0.0, "change_in_the_work_function_eV": -0.19, "adatom's_rough_share_of_the_motion_along_the_path": 0.95, "atoms_around_the_adatom_A": "Ni 0.00 0.00 0.00; Ta -1.52 0.00 -1.82; Ta 1.52 0.00 -1.82; Ta 0.46 2.65 -1.70; Ta -0.46 -2.65 -1.70; Ta -2.43 2.75 -1.77; Ta 2.43 -2.76 -1.77"}}, "clean_surface": {"work_function_eV": {"r²SCAN+rVV10": 4.93, "PBEsol": 4.83, "RPBE": 4.6}, "top_layer's_d_band_centre_from_the_Fermi_level_eV": {"r²SCAN+rVV10": {"Ta": 1.22}}}, "free_atom": {"moment_muB": {"r²SCAN+rVV10": 2.0, "PBEsol": 2.0, "RPBE": 2.0}}, "run_times": ["r²SCAN+rVV10 relaxation of a bulk metal in the DFT code (1 atoms): 12 s on 8 vCPUs (AMD EPYC).", "r²SCAN+rVV10 relaxation of a clean slab (64 atoms): 975 s on 16 vCPUs (AMD EPYC).", "search for sites and paths on the learned potential PET-OMat-S v1.0.0 (65 atoms): 179 s on 8 vCPUs (AMD EPYC).", "r²SCAN+rVV10 single points that steer the search in the DFT code, 3 runs (65 atoms): 11 to 42 s each on one H100.", "search for sites and paths on the learned potential PET-OMAD-S v1.0.0, corrected to the DFT points so far, 3 runs (65 atoms): 46 to 112 s each on 8 vCPUs (AMD EPYC, Intel Xeon).", "r²SCAN+rVV10 points that settle a minimum, and its search for lower states, in the DFT code (65 atoms): 72 s on one H100.", "r²SCAN+rVV10 points that settle a saddle, and its search for lower states, in the DFT code (65 atoms): 86 s on one H100.", "r²SCAN+rVV10 single point of a clean slab, with the search for lower states, in the DFT code (64 atoms): 1,657 s on 16 vCPUs (AMD EPYC).", "r²SCAN+rVV10 states of a free atom in the DFT code (1 atoms): 150 s on 8 vCPUs (AMD EPYC).", "r²SCAN+rVV10 single points for the adatom's vibrations in the DFT code, 2 runs (65 atoms): 33 s each on one H100.", "PBEsol relaxation of a bulk metal in the DFT code (1 atoms): 8 s on 8 vCPUs (AMD EPYC).", "PBEsol relaxation of a clean slab, 2 runs (64 atoms): 60 to 482 s each on 16 vCPUs (AMD EPYC, AMD EPYC 9755).", "PBEsol single point of a clean slab, with the search for lower states, in the DFT code (64 atoms): 620 s on 16 vCPUs (Intel Xeon).", "PBEsol states of a free atom in the DFT code (1 atoms): 58 s on 8 vCPUs (AMD EPYC).", "PBEsol points that settle a minimum, and its search for lower states, in the DFT code (65 atoms): 36 s on one H100.", "PBEsol points that settle a saddle, and its search for lower states, in the DFT code (65 atoms): 40 s on one H100.", "RPBE relaxation of a bulk metal in the DFT code (1 atoms): 9 s on 8 vCPUs (AMD EPYC).", "RPBE relaxation of a clean slab, 2 runs (64 atoms): 84 to 898 s each on 16 vCPUs (Intel Xeon, Intel Xeon 6975P-C).", "RPBE single point of a clean slab, with the search for lower states, in the DFT code (64 atoms): 515 s on 16 vCPUs (AMD EPYC).", "RPBE states of a free atom in the DFT code (1 atoms): 18 s on 8 vCPUs (AMD EPYC).", "RPBE points that settle a minimum, and its search for lower states, in the DFT code (65 atoms): 40 s on one H100.", "RPBE points that settle a saddle, and its search for lower states, in the DFT code (65 atoms): 53 s on one H100."]}